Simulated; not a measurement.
{"formula": "NpGe2F8", "space_group": "C2/m", "property": "magnetic ground state among collinear orders", "method": {"name": "r²SCAN+rVV10", "program": "dft", "known_error": "On compounds of Ce, Yb and the actinides in our tests, it told rightly whether a magnet has a net moment or is an antiferromagnet in 29 of 41, and gave moments to 30 of 43 that have no magnetic order."}, "notes": ["The moments are spins alone, and a site's is that within a sphere whose radius is about 0.4 of its atom's shortest bond.", "The values with spin–orbit coupling rest on a further run, with no atom moved and the spins started along c. All the others leave it out. A small change in an actinide's spin doesn't show that the coupling matters little.", "A partly filled 5f shell has several states in r²SCAN, and a calculation can end in one that is up to 0.1 eV per atom above the lowest, with another gap and another ranking of the magnetic orders.", "The moments on neptunium are the spins alone, without the orbital moment, which opposes the spin and is usually as large or larger. The real moments on neptunium, and their order, may be quite different, or they may vanish.", "r²SCAN puts the filled 5f levels of neptunium too high and the empty ones too low, so the real gap may be much wider than r²SCAN's, as it was by 1.5 to 2 eV in our tests of three dioxides."], "caution": "Some of these results are doubtful; see the notes after them.", "structure": {"cell": {"a": 13.361, "b": 5.021, "c": 4.767, "beta": 98.35}, "sites": [["Np", "2a", 0, 0, 0], ["Ge", "4i", 0.3348, 0, 0.4088], ["F", "4i", 0.1441, 0, 0.8739], ["F", "4i", 0.4207, 0, 0.1396], ["F", "8j", 0.083, 0.2472, 0.3686]], "relaxed_in": "r²SCAN+rVV10", "starting_structure": "a calculated one from the Alexandria database"}, "values": {"magnetic_order": "ferromagnetic", "kind_of_order_is_decided_in_this_method": false, "net_moment_μB_per_formula_unit": 3.0, "magnetisation_T": 0.22, "site_moments_μB": {"Np": 2.53}, "with_spin_orbit": {"sizes_of_spin_moments_μB": {"Np": 2.41}, "net_spin_moment_μB_per_formula_unit": 2.88}, "without_it_on_the_same_k_points": {"sizes_of_spin_moments_μB": {"Np": 2.53}, "net_spin_moment_μB_per_formula_unit": 3.0}, "list_of_orders": [{"order": "spins opposed in all of the Np–Np pairs at 4.77 Å, none at 5.02 Å and none at 7.14 Å", "energy_meV_per_magnetic_atom": -0.1}, {"order": "spins opposed in all of the Np–Np pairs at 4.77 Å, all at 5.02 Å and half at 7.14 Å", "energy_meV_per_magnetic_atom": -0.1}, {"order": "spins opposed in all of the Np–Np pairs at 4.77 Å, none at 5.02 Å and all at 7.14 Å", "energy_meV_per_magnetic_atom": -0.1}, {"order": "spins opposed in none of the Np–Np pairs at 4.77 Å, none at 5.02 Å and all at 7.14 Å", "energy_meV_per_magnetic_atom": -0.1}, {"order": "parallel spins", "energy_meV_per_magnetic_atom": 0}]}, "ground_state": {"method": "r²SCAN+rVV10", "program": "dft", "energy_above_hull_meV_per_atom": 87}, "notes_on_the_results": {"notes": ["By their coarse meshes of k-points, the list's energies can be several meV off.", "The lowest orders that were compared lie within 1 meV per magnetic atom of each other, so in this method the crystal would order only below about 10 K, if at all, unless other pairs of spins couple more strongly.", "The crystal's relaxation moved far from the starting structure.", "The magnetic order is undecided, since the lowest states are too close to rank with confidence. One of them has opposed spins and no net moment, and the values are for another.", "This is the lowest state found from 11 collinear starts. The list's distances and energies, per Np, are from rougher runs with fewer k-points, on the structure relaxed from parallel spins. With the full k-points, and relaxed only where that promised a gain, the best other state lies within 0.1 meV per Np of it. The gap depends on the order: in r²SCAN+rVV10 and on the same k-points, another state, with opposed spins and no net moment, has a gap that is 0.07 eV wider. The list leaves out further states, from 0.0 up."]}}